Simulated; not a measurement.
{"molecule": "Hf(NHMe)4", "what": "The cross section and rate for the ionisation of tetrakis(methylamido)hafnium by electrons, with its polarisability, in the gas", "formula": "C4H16HfN4", "ligands": {"NHMe": "methylamido"}, "about": "Each species is calculated as one molecule in vacuum, in its lowest form found. Molecules are chosen to fill series, and some have never been made.", "series": ["The ions of M(NHMe)4, in the gas", "The ions of HfX4, in the gas", "The ions of HfH₄₋ₙ(NHMe)ₙ, in the gas", "The ions of HfCl₄₋ₙ(NHMe)ₙ, in the gas", "The ions of Hf(NHMe)₄₋ₙ(NMe2)ₙ, in the gas", "The ions of Hf(NHMe)₄₋ₙ(OMe)ₙ, in the gas"], "method": {"structure": "The lowest form found of the neutral, a singlet, from starts that the learned potential OrbMol-v2 proposed. It was relaxed in ωB97X-D3(BJ), in PySCF.", "cross_section": "The binary-encounter-Bethe (BEB) model of Kim and Rudd (Phys. Rev. A 50, 3954), a formula with no fitted constant, on the binding and kinetic energies of Hartree–Fock orbitals from PySCF 2.15.1. Those are in def2-TZVP. The level with the largest share (91%) of the orbital that ωB97X-D3(BJ)'s ion lacks is moved to ωB97M-V's vertical ionisation energy, as is any that lies above that, and the others keep Hartree–Fock's energies, which are often too deep. The rates depend strongly on those levels, so they're rougher than the peak. It's the total over all the ions that a collision gives, but leaves out excitation followed by autoionisation. Orbitals of like energies are listed together. Atoms beyond Ne have that basis uncontracted, and SBKJC core potentials, after Huo and Kim (Chem. Phys. Lett. 319, 576). Ionisation from those cores is left out.", "on_G₀W₀'s_levels": "The same sum, on ωB97X-D3(BJ)'s orbitals in that basis, with their binding energies from PySCF's G₀W₀ (density-fitted, by analytic continuation), and with no level moved. Each estimates a band of the photoelectron spectrum, without spin–orbit coupling, though beyond about 20 eV a real band often breaks up into satellites. Levels that DFT puts deeper than 40 eV only keep DFT's energies, and are marked so. A level's make-up is Löwdin's, in the free atoms' orbitals.", "dipole_and_polarisability": "ωB97M-V without its VV10 term, in PySCF, with all electrons in x2c-TZVPPall and diffuse functions. The polarisability is the electronic part alone, from the dipole in small static fields."}, "checks_against_measurements": ["On 1 measured peak cross section of a transition metal's compound, BEB on Hartree–Fock's levels is off by 0.30 Å² (2.0%), but that is too few to judge. BEB on G₀W₀'s levels is off by 9.7%.", "The rates, and the cross sections away from the peak, aren't checked.", "On 23 measured first photoelectron bands of transition metals' compounds (mostly closed shells), G₀W₀ is off by a mean of 0.25 eV (2.6%) and at most 0.7 eV, which passes the limit of 5% that was set beforehand. Their deeper levels aren't checked.", "On 16 measured polarisabilities (of hydrides, halides, three metallocenes and OsO4), ωB97M-V is off by a mean of 0.31 Å³ (3.6%), which passes the limit of 6% that was set beforehand, as do its trends. It had no case like this one, so this counts as unchecked."], "vertical_ionisation_energy_eV": {"ωB97M-V": 8.1, "PBE0-D3(BJ)": 7.59, "r²SCAN-D4": 7.28, "B2GP-PLYP-D3(BJ)": 8.06}, "Hartree–Fock_orbitals_[binding_eV,kinetic_eV,electrons]": [[9.3, 39.8, 4, "moved to the ionisation energy"], [9.7, 38.8, 2], [9.9, 37.5, 2], [12.5, 40.0, 6], [12.8, 36.6, 2], [14.7, 35.7, 6], [15.1, 36.1, 2], [15.5, 26.7, 6], [15.7, 26.5, 2], [16.9, 32.1, 6], [17.3, 31.1, 2], [23.6, 38.6, 8], [30.5, 47.5, 8], [44.0, 42.8, 6], [80.5, 33.1, 2], [305.9, 436.0, 8], [421.9, 601.9, 8]], "BEB_cross_section_Å²": {"10 eV": 0.779, "12 eV": 2.02, "15 eV": 4.31, "20 eV": 9.71, "30 eV": 17.5, "50 eV": 24.1, "70 eV": 25.6, "100 eV": 25.0, "200 eV": 20.0, "500 eV": 11.8, "1000 eV": 7.15}, "its_peak": {"eV": 75, "Å²": 25.7}, "BEB_rate_coefficient_for_Maxwellian_electrons_m³_per_s": {"kT = 2 eV": {"value": 1.1e-15, "with_the_methods'_highest_and_lowest_ionisation_energies": [1.1e-15, 1.6e-15]}, "kT = 3 eV": {"value": 6.8e-15, "with_the_methods'_highest_and_lowest_ionisation_energies": [6.8e-15, 8.8e-15]}, "kT = 5 eV": {"value": 3.8e-14, "with_the_methods'_highest_and_lowest_ionisation_energies": [3.8e-14, 4.4e-14]}, "kT = 10 eV": {"value": 1.8e-13, "with_the_methods'_highest_and_lowest_ionisation_energies": [1.8e-13, 2e-13]}}, "on_G₀W₀'s_levels": {"G₀W₀_levels_[binding_eV,kinetic_eV,electrons,make-up]": [[8.3, 40.9, 4, "80% N 2p"], [8.7, 39.8, 2, "72% N 2p"], [8.9, 38.3, 2, "69% N 2p"], [11.4, 41.7, 6, "47% N 2p, 20% H 1s"], [11.8, 37.8, 2, "42% N 2p, 25% H 1s"], [13.7, 35.9, 6, "40% C 2p, 31% N 2p"], [14.0, 36.0, 2, "39% N 2p, 35% C 2p"], [14.4, 27.3, 6, "53% C 2p, 30% H 1s"], [14.6, 26.9, 2, "54% C 2p, 29% H 1s"], [15.6, 32.8, 6, "37% N 2p, 33% C 2p"], [15.9, 31.6, 2, "39% N 2p, 31% C 2p"], [21.0, 39.8, 8, "35% H 1s, 29% C 2s"], [26.1, 48.1, 8, "46% N 2s, 20% C 2s"], [39.3, 42.8, 6, "96% Hf 5p"], [71.9, 33.5, 2, "96% Hf 5s", "DFT's"], [279.9, 435.6, 8, "99% C 1s", "DFT's"], [390.8, 601.4, 8, "100% N 1s", "DFT's"]], "BEB_cross_section_Å²": {"10 eV": 0.987, "12 eV": 2.5, "15 eV": 5.59, "20 eV": 12.0, "30 eV": 20.7, "50 eV": 27.7, "70 eV": 29.0, "100 eV": 28.1, "200 eV": 22.2, "500 eV": 13.0, "1000 eV": 7.86}, "its_peak": {"eV": 72, "Å²": 29.0}, "BEB_rate_coefficient_for_Maxwellian_electrons_m³_per_s": {"kT = 2 eV": 1.3e-15, "kT = 3 eV": 8.4e-15, "kT = 5 eV": 4.6e-14, "kT = 10 eV": 2.2e-13}, "agreement": "Its first level, at 8.29 eV, is 2% above ωB97M-V's vertical ionisation energy without its spin–orbit shift. Its peak is 13% above that on Hartree–Fock's levels, and its rate at kT = 3 eV is 24% above theirs."}, "in_ωB97M-V": {"dipole_moment_D": 0.45, "mean_polarisability_Å³": 19.3}, "atoms_in_ωB97X-D3(BJ)_Å": "Hf 0.000 0.000 0.000; C -0.872 -0.404 2.979; N -0.504 0.524 1.920; H -0.218 -0.321 3.867; H -0.781 -1.442 2.615; H -1.917 -0.280 3.318; H -0.589 1.486 2.223; C -1.787 1.979 -1.335; N -0.388 1.587 -1.225; H -2.188 1.877 -2.361; H -1.977 3.014 -0.996; H -2.408 1.325 -0.691; H 0.221 2.160 -1.792; C 2.611 -1.335 -1.025; N 1.989 -0.492 -0.013; H 3.015 -2.278 -0.609; H 1.862 -1.619 -1.784; H 3.434 -0.827 -1.561; H 2.641 -0.242 0.718; C -0.764 -2.980 -0.052; N -1.041 -1.664 -0.613; H -1.615 -3.397 0.519; H 0.088 -2.914 0.648; H -0.478 -3.722 -0.820; H -1.778 -1.702 -1.304", "run_times": ["ωB97X-D3(BJ) relaxations of a neutral species, with its vibrations, and its single points in four functionals and with spin–orbit coupling, and its ions at that structure, its Hartree–Fock orbitals and its dipole in small fields, in PySCF (25 atoms): 1,808 s on 16 vCPUs (AMD EPYC).", "ωB97X-D3(BJ) single points of a neutral and its cation, with the neutral's Hartree–Fock orbitals and G0W0 levels, in PySCF (25 atoms): 253 s on 16 vCPUs (Intel Xeon)."]}